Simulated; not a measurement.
{"formula": "Ni2VGa", "space_group": "P4/mmm", "property": "orbital make-up of the electronic states", "method": {"name": "r²SCAN, with Löwdin's projections of the states", "program": "our DFT code", "known_error": "In our tests on 61 crystals, our DFT code and VASP agreed within 0.05 eV on a centre and 1 point on a share nine times in ten, but another choice of orbitals often changes a share by 10 to 60% of itself, and typically moves a centre by 0.1 eV, or by 0.3 for an early metal's d and 0.7 for a metal's p."}, "notes": ["Our DFT code projects the states on free atoms' orbitals, made orthogonal by Löwdin's method, and our own script averages over energy, so counts and shares are approximate.", "A shell's centre is the mean energy of the middle 80% of its filled states, over all its element's atoms, and its marks are the means around their 10% and 90% points. Its count includes its share of the bonds, so a formally empty shell has one too.", "Energies are from the Fermi level, and states are counted down to −12 eV, or −17 for V 3d, Ga 4s and Ga 4p. A shell may have gaps between its marks, so its centre is a mean and needn't be a level. Weight in a distant band can pull a mark far out, and the centre too.", "Densities of states are of both spins, and are converged to about 5%, except beside narrow peaks and in dips. Those at the Fermi level are averaged over about 0.1 eV, so beside a steep edge they take in its tail.", "The rest of the states lies in shells that aren't named, such as most elements' outer s, or in no orbital, as between the atoms. Most metals' empty p shells aren't projected on, so their neighbours' counts and shares take in part of that weight.", "The remaining notes are on the crystal's structure and ground state.", "r²SCAN can give a metal moments that are too large, or that the real one lacks, and can choose the wrong order."], "caution": "The crystal's structure or ground state is in some doubt; see the notes after the results.", "values": {"filled_shells": {"Ni 3d": {"electrons_per_atom": 8.8, "centre_eV": -2.5, "lower_mark_eV": -4.0, "upper_mark_eV": -1.2}, "V 3d": {"electrons_per_atom": 3.9, "centre_eV": -2.14, "lower_mark_eV": -4.2, "upper_mark_eV": -0.4}, "Ga 4s": {"electrons_per_atom": 1.1, "centre_eV": -7.88, "lower_mark_eV": -11.3, "upper_mark_eV": -3.4}, "Ga 4p": {"electrons_per_atom": 2.6, "centre_eV": -4.76, "lower_mark_eV": -9.2, "upper_mark_eV": -1.3}}, "states_at_the_fermi_level_per_eV_per_atom": 0.48, "mean_states_per_eV_per_atom_in_ranges_from_the_fermi_level": {"−1.5 to 0 eV": 0.73, "−0.3 to 0 eV": 0.56, "0 to 0.3 eV": 0.61, "0 to 1.5 eV": 0.78}, "shares_at_the_fermi_level_percent": {"V 3d": 45, "Ni 3d": 40, "Ga 4p": 8, "Ga 4s": 1, "the rest": 5}, "states_at_the_fermi_level_per_eV_per_atom_of_its_element": {"Ni 3d": 0.39, "V 3d": 0.88, "Ga 4s": 0.018, "Ga 4p": 0.15}}, "structure": {"cell": {"a": 2.703, "c": 6.59}, "sites": [["Ni", "2g", 0, 0, 0.2588], ["V", "1c", 0.5, 0.5, 0], ["Ga", "1d", 0.5, 0.5, 0.5]], "relaxed_in": "r²SCAN", "starting_structure": "a calculated one from the Alexandria database"}, "ground_state": {"method": "r²SCAN", "program": "our DFT code", "energy_above_hull_meV_per_atom": 55, "magnetic_order": "ferromagnetic"}, "notes_on_the_results": {"notes": ["Within 1.5 eV of the Fermi level the density of states, per eV and atom and averaged over about 0.1 eV, is highest (1.19) at the lower end of that range. Within 1.5 eV of the Fermi level it is lowest (0.48) at −0.05 eV.", "The remaining notes are on the crystal's structure and ground state.", "Another structure of this formula, one built by analogy with a form of Ni₂MnGa, in space group I4/mmm, lies 44 meV per atom below the crystal.", "Another structure of this formula, a measured one (COD 1522462) in space group Fm-3m, lies 40 meV per atom below the crystal."]}, "run_times": {"this_property": ["Our DFT code, r²SCAN single point with density of states (4 atoms, 1,014 k-points, 5,760-point k-mesh for the density of states, spin-polarised): 94 s on 4 vCPUs (Intel Xeon)."]}}